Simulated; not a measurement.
{"formula": "La2Ir3AgSb4", "space_group": "P-4m2", "property": "Mössbauer parameters", "of": {"nucleus": "193Ir"}, "method": {"name": "r²SCAN", "program": "dft", "known_error": "These runs use's own PAW data, which differ from the ground state's."}, "notes": ["Spin–orbit coupling is left out, which can move the gradients at and beside Ir and Sb. In our tests it moved some heavy elements' by next to nothing, and Bi's in Bi₂Se₃ by over half."], "values": {"sites": {"Ir1": {"isomer_shift_mm_per_s": -1.17, "quadrupole_splitting_mm_per_s": -1.81, "Vzz_1e21_V_per_m2": -11.7, "asymmetry": 0, "Vzz_axis": "along c"}, "Ir2": {"isomer_shift_mm_per_s": -0.05, "quadrupole_splitting_mm_per_s": -1.28, "Vzz_1e21_V_per_m2": -8.29, "asymmetry": 0.02, "Vzz_axis": "along c (towards a neighbouring Sb)"}}, "mean_isomer_shift_mm_per_s": -0.42}, "structure": {"cell": {"a": 4.636, "c": 10.494}, "sites": [["La", "2g", 0, 0.5, 0.2497], ["Ir", "1a", 0, 0, 0], ["Ir", "2g", 0, 0.5, 0.6158], ["Ag", "1b", 0.5, 0.5, 0], ["Sb", "1c", 0.5, 0.5, 0.5], ["Sb", "1d", 0, 0, 0.5], ["Sb", "2g", 0, 0.5, 0.8634]], "relaxed_in": "r²SCAN", "starting_structure": "a calculated one from the Alexandria database"}, "ground_state": {"method": "r²SCAN", "program": "dft", "energy_above_hull_meV_per_atom": 58, "magnetic_order": "none"}, "notes_on_the_results": {"notes": ["The parameters are for atoms at rest. Velocities are for the γ ray of 73 keV. The splitting has the sign of eQVzz, for the ground level's tabulated quadrupole moment Q of +751 mb (Stone, IAEA, INDC(NDS)-0833, 2021). A site's number counts its element's sites in the structure's order.", "By Löwdin's projections in the DFT code, Ir1's d orbitals hold 8.31 electrons, and dxy + dx²−y² − (dxz + dyz)/2 − dz² is +0.03, with z along the axis of Vzz; Ir2's d orbitals hold 8.24 electrons, and dxy + dx²−y² − (dxz + dyz)/2 − dz² is −0.12, with z along the axis of Vzz. These counts move charge from anions to cations, so they compare only between sites with like neighbours, and to about 0.03 electron. A positive imbalance makes Vzz more positive, but uneven p orbitals, which aren't counted, often outweigh it.", "The isomer shift is against Ir metal, from the density at the nucleus by a straight line that is fitted to the measured shifts of 7 sites. So few sites make the known error itself unsure, and five of them are complex ions, which we calculated in salts of our own choice."]}, "run_times": {"this_property": ["r²SCAN single point with electric field gradients (10 atoms, 1,800 k-points): 3.1 min on 4 vCPUs (Intel Xeon).", "r²SCAN single point with electric field gradients on a coarser k-mesh as a check (10 atoms, 784 k-points): 71 s on 4 vCPUs (Intel Xeon).", "r²SCAN single point (10 atoms, 384 k-points): 45 s on 4 vCPUs (AMD EPYC).", "Together these used 20 vCPU-minutes."]}}